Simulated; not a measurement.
{"material": "amorphous Zr₅₈Ta₃₆Ti₆ oxide", "nominal_atomic_percent": {"O": 68.55, "Ta": 11.32, "Ti": 1.89, "Zr": 18.24}, "how_its_cells_were_made": "The learned potential PET-MAD-S 1.6 cooled 6 melts of about 101 atoms (starting temperature 4000 to 4500 K) at 89 to 99 K/ps, with its pressure corrected to DFT's, to 45% of their starting temperature, and then to 300 K in a few ps. VASP, in r²SCAN+rVV10 without spin, then relaxed each glass's atoms and volume at 0 K. Springs kept the hot anions from pairing. So fast a quench leaves more disorder than a real glass has, and the composition may really crystallise or unmix.", "cell": "Number 4 of 6. One cell's values scatter about the glass's.", "atoms_in_the_cell": {"O": 70, "Ta": 12, "Ti": 2, "Zr": 18}, "structure": {"method": "A learned potential's quench, last relaxed in r²SCAN+rVV10 by our DFT code.", "cubic_cell_side_angstrom": 10.995, "positions_angstrom": {"O": [[2.46, 8.22, 2.19], [6.07, 6.83, 3.73], [6.46, 1.59, 4.46], [3.15, 1.78, 7.91], [1.83, 10.37, 4.09], [4.49, 10.57, 0.71], [0.04, 7.21, 1.35], [3.04, 8.49, 10.23], [0.44, 4.73, 2.29], [9.98, 2.11, 8.11], [7.61, 4.75, 6.13], [8.05, 6.55, 2.27], [6.13, 4.76, 0.14], [2.01, 10.65, 0.37], [5.17, 7.38, 9.4], [3.89, 4.89, 2.46], [2.72, 2.62, 0.39], [8.08, 2.87, 9.53], [5.42, 2.46, 1.45], [10.81, 2.61, 0.51], [6.75, 9.68, 4.53], [1.07, 8.41, 5.56], [5.31, 1.79, 9.95], [1.32, 1.05, 2.34], [8.57, 8.93, 2.29], [5.4, 2.69, 7.31], [3.02, 5.77, 0.4], [9.86, 4.54, 9.07], [1.01, 5.82, 6.31], [3.28, 5.94, 7.45], [10.21, 0.09, 0.64], [9.24, 10.81, 8.9], [8.63, 3.79, 1.19], [0.55, 8.9, 9.4], [5.95, 7.23, 6.71], [10.42, 0.92, 5.85], [10.16, 7.04, 7.79], [1.82, 1.29, 5.62], [8.23, 7.67, 5.18], [6.36, 4.44, 3.89], [3.1, 8.53, 6.99], [6.67, 10.87, 2.26], [9.2, 9.5, 6.6], [0.48, 2.93, 4.07], [1.91, 5.98, 4.06], [10.16, 6.62, 4.21], [9.72, 1.57, 3.0], [6.2, 10.4, 9.78], [1.49, 3.73, 7.77], [7.64, 8.12, 8.34], [6.85, 10.83, 7.18], [8.71, 6.18, 10.72], [5.9, 8.3, 0.81], [9.25, 4.27, 3.76], [3.8, 10.38, 8.91], [4.65, 9.4, 3.18], [10.12, 4.33, 6.52], [4.36, 4.26, 5.53], [1.4, 10.65, 7.62], [4.02, 4.49, 9.43], [0.9, 0.99, 9.63], [7.89, 2.32, 6.69], [7.35, 5.09, 8.61], [3.98, 7.03, 4.87], [9.03, 8.73, 10.69], [4.45, 10.88, 5.82], [7.89, 1.06, 0.42], [10.24, 10.25, 3.79], [3.96, 0.82, 3.13], [1.25, 6.17, 9.38]], "Ta": [[4.97, 9.16, 10.4], [4.7, 5.44, 4.02], [8.64, 3.83, 7.62], [9.25, 7.46, 1.06], [2.51, 7.04, 5.98], [10.13, 3.35, 2.28], [0.17, 5.47, 8.06], [5.95, 0.95, 0.58], [1.91, 10.12, 9.51], [0.49, 0.95, 4.15], [5.35, 0.11, 4.09], [7.85, 4.51, 10.6]], "Ti": [[6.51, 6.74, 8.29], [1.36, 1.49, 0.54]], "Zr": [[8.88, 10.94, 2.05], [4.23, 3.95, 0.5], [1.01, 1.74, 7.5], [3.2, 6.49, 9.51], [2.52, 10.22, 5.99], [9.61, 8.75, 8.81], [2.89, 10.19, 2.28], [8.85, 0.56, 7.06], [3.61, 3.75, 7.6], [0.21, 4.92, 4.61], [6.32, 3.21, 5.56], [8.01, 5.87, 4.18], [9.57, 1.4, 10.18], [7.08, 8.89, 6.35], [5.13, 0.8, 8.21], [6.5, 8.53, 2.71], [10.14, 8.56, 4.92], [1.85, 6.39, 2.01]]}}, "density": {"method": "The volume that VASP's r²SCAN+rVV10 gave after the learned potential's quench.", "known_error": "It was 4% from the measured density (root mean square) in 45 oxide glasses and dense films.", "g_per_cm3": 6.28}, "thermal_conductivity": {"method": "Calculated by the harmonic theory of Allen and Feldman, in r²SCAN+rVV10 without spin, by our plane-wave PAW DFT code. That relaxed the cell's atoms again at its volume, to 0.003 eV/Å, and found its force constants by perturbation theory, at 500 eV and Γ. They were interpolated to 4×4×4 wavevectors, with the long-ranged forces of the Born charges. A mode's diffusivity sums its couplings to the others by the heat flux, and we gave that sum's delta function a Gaussian's standard deviation of 1.1 meV, which is four spacings of the lower half of the modes. The modes have Bose–Einstein statistics, and the structure is frozen at every temperature. Anharmonicity, the long free paths of sound waves, any electrons' heat and a film's interfaces are left out.", "known_error": "It usually reads low, and it failed its check on films. For about 55 bulk oxide glasses at room temperature, it gave a median 0.8 of the measured value, and 0.65 to 1.1 for eight in ten. About a quarter of those were measured as diffusivities, which we multiplied by our own heat capacities. For 19 oxide and nitride films the median was 0.8 too, but that range was 0.5 to 1.6, and it predicted the changes between one laboratory's films no better than assuming none. In–Zn and In–Ga–Zn oxides read 0.45 to 0.75, and no oxide of Hf or Zr could be checked. Other temperatures are nearly unchecked, and the cold values can be much lower still, as Si₃N₄'s was at 100 K.", "at_300_k_w_per_m_k": 0.854, "along_x_y_and_z_at_300_k_w_per_m_k": [0.806, 0.913, 0.842], "by_temperature_w_per_m_k": {"100 K": 0.412, "150 K": 0.576, "200 K": 0.698, "250 K": 0.788, "300 K": 0.854, "400 K": 0.938, "500 K": 0.986, "600 K": 1.02}}, "dielectric_response": {"method": "Perturbation theory in r²SCAN+rVV10 by our DFT code, on a shifted 2×2×2 mesh, with the ions' part from the harmonic modes at Γ. One soft mode can dominate that part in a cell.", "known_error": "These weren't themselves checked against measurements. In 356 oxide cells both constants were a median 2% above those of a method in VASP, whose static constant erred by about 25% against measured oxides. That one was 1.6 to 1.8 times too high for five of nine films with much La or Zr, and only 0.4 to 0.6 of the four highest measured constants, those of Nb₂O₅, SrTa₂O₆, LaLuO₃ and a bismuth borate.", "electronic_dielectric_constant": 4.52, "static_dielectric_constant": 20.3, "mean_born_charges_e": {"O": -2.52, "Ta": 5.93, "Ti": 4.58, "Zr": 5.34}}, "run_times": ["r²SCAN+rVV10 relaxation, perturbation theory with a field and Allen–Feldman sums in our DFT code (102 atoms): 728 s on 16 vCPUs (AMD EPYC)."]}